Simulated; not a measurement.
{"formula": "Sn3SbTe2", "space_group": "I4mm", "property": "relaxed structure and formation energy", "method": {"name": "r²SCAN+rVV10", "program": "dft"}, "notes": ["A learned potential took the relaxation's first steps, and DFT finished it. No distortion of lower symmetry was looked for, except any that an order of spins or orbitals brings, so the crystal may be unstable against one.", "The values with spin–orbit coupling rest on a further run, with no atom moved. All the others leave it out.", "The hull is built from a list of measured and predicted phases of these elements, in the same method. Most of those were relaxed by a learned potential and then loosely by DFT, which in a few left the potential's cell as it was.", "The states at the Fermi level are averaged over about 0.1 eV.", "A label such as Sn1 counts that element's sites, in the structure's order.", "The formation energy is relative to grey Sn, rhombohedral Sb and trigonal Te."], "values": {"formation_energy_eV_per_atom": -0.171, "energy_above_hull_meV_per_atom": 23, "cohesive_energy_eV_per_atom": 3.2, "band_gap_eV": 0.0, "states_at_fermi_level_per_eV_per_atom": 0.33, "unenhanced_sommerfeld_coefficient_mJ_per_K2_per_mol_of_atoms": 0.78, "density_g_per_cm3": 6.63, "volume_Å3_per_atom": 30.59, "magnetic_order": "none", "formation_energy_with_spin_orbit_eV_per_atom": -0.163, "band_gap_with_spin_orbit_eV": 0.0, "states_at_fermi_level_with_spin_orbit_per_eV_per_atom": 0.33, "dimensions_of_bonding": 3, "is_polar": true, "nearest_neighbours_Å": {"Sn–Sb": 3.01, "Sn–Te": 3.03}, "neighbours": {"Sn1": "5 Te (4 at 3.10 and 1 at 3.12 Å) and 1 Sb at 3.19 Å", "Sn2": "1 Sb at 3.01 Å and 5 Te (4 at 3.11 and 1 at 3.37 Å)", "Sn3": "2 Te at 3.03 and 3.34 Å and 4 Sb at 3.11 Å", "Sb": "6 Sn (1 at 3.01, 4 at 3.11 and 1 at 3.19 Å) [octahedron]", "Te1": "6 Sn (1 at 3.03, 4 at 3.10 and 1 at 3.37 Å) [TeSn₆ octahedron, uneven bonds]", "Te2": "6 Sn (4 at 3.11, 1 at 3.12 and 1 at 3.34 Å) [TeSn₆ octahedron, angles 86 to 94°]"}, "lowest_mixture_of_other_formulas": [{"formula": "SnTe", "space_group": "Fm-3m", "share_of_atoms": 0.667, "formation_energy_eV_per_atom": -0.283, "structure_is_from": "the Materials Project"}, {"formula": "SnSb", "space_group": "C2/m", "share_of_atoms": 0.333, "formation_energy_eV_per_atom": -0.014, "structure_is_by_analogy": true}], "energy_above_that_mixture_meV_per_atom": 23}, "structure": {"cell": {"a": 4.39, "c": 19.048}, "sites": [["Sn", "2a", 0, 0, 0], ["Sn", "2a", 0, 0, 0.3256], ["Sn", "2a", 0, 0, 0.6612], ["Sb", "2a", 0, 0, 0.1675], ["Te", "2a", 0, 0, 0.5023], ["Te", "2a", 0, 0, 0.8364]], "relaxed_in": "r²SCAN+rVV10", "before_relaxation": {"source": "a calculated one from the Alexandria database", "space_group": "I4mm", "cell": {"a": 4.431, "c": 19.324}, "sites": [["Sn", "2a", 0, 0, 0], ["Sn", "2a", 0, 0, 0.3244], ["Sn", "2a", 0, 0, 0.6599], ["Sb", "2a", 0, 0, 0.1676], ["Te", "2a", 0, 0, 0.5017], ["Te", "2a", 0, 0, 0.8388]]}}, "notes_on_the_results": {"notes": ["Through their 5 Te, Sn1 and Sn2 each share edges with 8 Sn, and corners with 9 Sn (Sn–Te–Sn 86 to 180°). Through its 2 Te, Sn3 shares corners with 10 Sn (Sn–Te–Sn 86 to 180°). That count leaves out Sb.", "Another structure of this formula, one from Alexandria in space group Pnma, lies 2 meV per atom below the crystal, which counts as a tie, and has nearly the same volume.", "No lower state came from starting with parallel or opposed spins."], "on_the_method": {"known_error": "On compounds with a large volume per atom in our tests, it missed measured formation enthalpies by 0.06 eV per atom and volumes by 1.7% on average. Its competing phases and elements may have used any of our builds. Put on one zero, their energies agreed within 0.13 meV per atom in nine of ten, but about one magnetic run in fifty ended in another state."}}, "run_times": {"relaxation_and_ground_state": ["The learned potential PET-MAD, first guess at the structure, which DFT may not use (6 atoms): 14 s on 4 vCPUs (AMD EPYC).", "r²SCAN+rVV10 single point, 6 runs: from 8 s (6 atoms, 243 k-points, light settings) to 20 s (12 atoms, 100 k-points, spin-polarised, light settings) on 4 vCPUs (AMD EPYC), summing to 75 s.", "r²SCAN+rVV10 single point, 2 runs (12 atoms, 100 k-points, spin-polarised, light settings): 13 to 15 s each on 16 vCPUs (AMD EPYC).", "r²SCAN+rVV10 relaxation, 2 runs (6 atoms, 8 steps): 12 s (243 k-points) and 20 s (512 k-points) on 16 vCPUs (AMD EPYC).", "r²SCAN+rVV10 single point with band energies (6 atoms, 243 k-points, bands at 127 k-points): 8 s on 16 vCPUs (AMD EPYC).", "r²SCAN+rVV10 single point with density of states (6 atoms, 147 k-points, 1,176-point k-mesh for the density of states): 20 s on 4 vCPUs (AMD EPYC).", "r²SCAN+rVV10+SOC single point with density of states (6 atoms, 147 k-points, 1,176-point k-mesh for the density of states): 16 s on 16 vCPUs (AMD EPYC).", "Together these used 30 vCPU-minutes."]}}